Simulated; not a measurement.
{"formula": "YbCuSb2", "space_group": "P4/nmm", "property": "Bader charges", "method": {"name": "r²SCAN, with Bader's analysis of the density", "program": "our DFT code", "known_error": "In our tests on over 100 crystals, our DFT code's and VASP's mean charges of an element differed by 0.01 e in the median, and by about 0.3 e at most, in perchlorates, where our DFT code's match a calculation with all the electrons."}, "notes": ["Sites are numbered by element in the order of the structure's list, and are given only where an element's atoms differ by 0.05 e or more.", "A Bader charge is not an oxidation state: in a salt it's usually smaller, and in an alloy it also counts how the atoms share the space.", "Our own script averages the atoms' charges, and gives any maximum of the density on a bond between two like atoms of a non-metal or metalloid to those atoms.", "Electrons between the atoms, as in an electride, count as an atom's unless the density has a maximum there.", "The values leave out spin–orbit coupling.", "The remaining notes are on the crystal's structure and ground state.", "r²SCAN binds trivalent Yb too weakly, by about 0.6 eV for each Yb atom beyond its usual error, and divalent YbCl₂ by 0.4, in our tests against measurement. It also puts Yb's filled 4f levels too high, which narrows the gap of a compound of divalent Yb or closes it."], "caution": "The crystal's structure or ground state is in some doubt; see the notes after the results.", "values": {"mean_charges_e": {"Yb": 1.43, "Cu": -0.15, "Sb": -0.64}, "charges_of_unlike_sites_e": {"Sb1": -0.54, "Sb2": -0.73}, "mean_basin_volumes_Å3": {"Yb": 16.6, "Cu": 15.0, "Sb": 29.8}}, "structure": {"origin_choice": 2, "cell": {"a": 4.324, "c": 9.747}, "sites": [["Yb", "2c", 0.25, 0.25, 0.2443], ["Cu", "2a", 0.75, 0.25, 0], ["Sb", "2b", 0.75, 0.25, 0.5], ["Sb", "2c", 0.25, 0.25, 0.8475]], "relaxed_in": "r²SCAN", "starting_structure": "a calculated one from the Materials Project"}, "ground_state": {"method": "r²SCAN", "program": "our DFT code", "energy_above_hull_meV_per_atom": 0, "magnetic_order": "none"}, "notes_on_the_results": {"notes": ["The remaining notes are on the crystal's structure and ground state.", "Spin–orbit coupling takes the ground state's density of states at the Fermi level from 0.60 to 1.05 per eV per atom. So large a change may come from a sharp peak, and is then unreliable."]}, "run_times": {"this_property": ["Our DFT code, r²SCAN single point with Bader charges (8 atoms, 486 k-points): 31 s on 4 vCPUs (AMD EPYC)."]}}